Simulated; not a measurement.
{"material": "amorphous SiO₂/largely crystalline HfO₂ with an oxide layer of 75% Mg and 25% Y", "family": "dipole layers between amorphous silica and largely crystalline hafnia", "design": {"dopant": "Mg", "codopant": "Y", "share": 25}, "added_cations_1e14_per_cm2": {"Mg": 5.44, "Y": 1.81}, "method": "Learned potentials made this structure. NEP89 quenched the two films, and PET-MAD relaxed them, and then, with every mass set to 25 u, melted the middle of the stack at 5000 K, held it at 3200 K for 4.5 ps, cooled it to 1400 K in 9 ps and then to 100 K, and relaxed it. r²SCAN at 500 eV (PAW, Γ point, dipole correction) then relaxed it for up to 12 steps, towards 0.12 eV/Å. Atoms tagged 0 stayed where the potentials put them, and those tagged 2 moved as one body. The undoped stacks' and crystalline oxides' values were calculated beforehand in the DFT code, with the same PAW files. A threshold shift is the vacuum step of a blank, which is the same stack with a layer of HfO₂, less this stack's.", "check_against_measurements": "This method missed its check: for six elements, differences between mean shifts were 0.32 V off, where 0.25 was allowed and predicting no change gives 0.44. That supports a large change's direction, and not its size. The other quantities are unchecked. Measured with Y alone, in other stacks: −0.14 V for 0.1 nm of its oxide, and −0.22 V for 0.7 nm (Zheng et al., IEEE Transactions on Electron Devices, 2022).", "limits": "There is no silicon channel, gate metal or fixed charge, and the layer was put at the interface by hand. The potentials have no explicit long-range electrostatics. PET-MAD's energies favour large dipoles more than r²SCAN's do, so it probably exaggerates differences between layers. The slab's free faces can set its gap. The melt's height is fixed by an assumed volume for each oxide, which the added thickness mostly repeats.", "note": "This is one small glass. Its step scatters from glass to glass by 0.6 to 1.2 V, depending on the layer, so only the mean of many is a prediction. A state's shares are as the DFT code divides it among the atoms, and another division would give other shares.", "zero_of_the_shifts": "The blank only adds HfO₂ to HfO₂, which should shift nothing, yet its vacuum step lies 0.26 ± 0.05 V from that of the stack with no layer, for an unknown cause. So the zero of these shifts is unsure by about that much, and those from the blank were mostly more negative than the measured ones.", "threshold_shift_of_all_cells_V": {"mean": -0.3, "standard_error": 0.068, "cells": 128, "mean_from_the_stack_with_no_layer": -0.035}, "r2SCAN": {"vacuum_step_hafnia_less_silica_eV": -0.52, "slab_gap_eV": 4.048, "highest_filled_state_shares": {"O": 0.94, "Si": 0.0, "Hf": 0.03, "Mg": 0.01, "Y": 0.01}, "lowest_empty_state_shares": {"O": 0.58, "Si": 0.36, "Hf": 0.01, "Mg": 0.05, "Y": 0.01}, "threshold_shift_V": -0.248, "largest_force_left_eV_per_angstrom": 0.106, "dopants": {"Mg": {"effective_coordination_number": 4.48, "oxygen_bond_angstrom": 2.044, "share_of_its_oxygens_on_Si": 0.33, "share_of_its_oxygens_on_Hf": 0.83}, "Y": {"effective_coordination_number": 5.9, "oxygen_bond_angstrom": 2.32, "share_of_its_oxygens_on_Si": 0.5, "share_of_its_oxygens_on_Hf": 0.67}}, "Si_O_Si_bridges": 42, "oxygens_on_one_Si": 12, "O_O_bonds": 0}, "structure_from_the_learned_potentials": {"cell_angstrom": [10.5, 10.5, 29.0], "elements": "O Si Si O O Si Si O O Si O O O O O O Si Si O O O O O Si O O O O O Si O O Si Si Si O O O O O Si O Si O O Si O Si O O O O O O Si Si Si O Si O Si O O O O O Si Si Si O O O O O Hf O O O O O Hf O Hf O Hf O O O O Hf O O O O O Hf O Hf Hf O Hf O O Hf Hf O O O O Hf O O Hf O O Hf Hf O Hf Hf O Hf Hf O O O Hf O O O O Hf O Hf O O Hf Hf O O O O O O O Mg O O Mg O Y Mg Mg O Mg Mg O O O Y O", "tags": "10001001011011011111001100001111101001110010110010011001110010110010011122221221212122121122222112222121121211221221121211111121211221122211111111111111111111111", "positions_angstrom": [[0.436, 2.918, 10.965], [0.858, 0.258, 6.866], [0.683, 7.931, 6.518], [0.767, 7.976, 8.149], [5.168, 9.897, 14.605], [5.648, 7.048, 6.773], [1.409, 3.101, 6.931], [5.185, 4.792, 15.454], [6.904, 7.275, 5.721], [3.382, 2.704, 12.706], [10.118, 9.174, 12.87], [8.52, 2.298, 8.394], [6.851, 4.215, 13.515], [4.912, 9.566, 11.419], [2.857, 6.079, 8.238], [2.237, 2.846, 13.843], [9.602, 3.416, 11.739], [4.032, 0.557, 14.444], [8.949, 7.496, 11.298], [2.155, 9.204, 10.355], [10.346, 3.455, 6.673], [1.143, 9.414, 5.984], [2.902, 2.387, 11.144], [9.215, 9.082, 11.498], [4.306, 6.373, 6.117], [8.108, 4.556, 7.172], [7.948, 8.412, 7.805], [8.141, 2.042, 5.921], [3.195, 8.32, 12.695], [7.519, 2.484, 9.706], [4.309, 1.41, 13.078], [9.56, 5.016, 11.538], [5.336, 4.86, 13.791], [8.178, 8.204, 6.185], [6.396, 10.234, 10.901], [1.36, 10.481, 8.389], [1.685, 6.778, 5.99], [6.57, 9.12, 9.772], [7.224, 1.577, 14.295], [6.404, 2.652, 17.521], [8.206, 0.493, 6.474], [6.148, 6.028, 7.921], [7.832, 3.024, 14.075], [6.993, 0.261, 7.569], [9.289, 3.116, 13.307], [3.455, 8.584, 11.144], [1.627, 2.932, 8.518], [8.802, 3.104, 6.997], [10.068, 9.493, 10.151], [5.395, 8.51, 7.502], [6.852, 3.969, 9.423], [8.402, 2.617, 11.025], [0.724, 6.548, 10.149], [9.749, 0.4, 6.988], [2.838, 5.842, 6.644], [1.837, 3.168, 10.172], [9.618, 6.246, 10.507], [3.484, 7.111, 10.427], [6.639, 9.308, 8.238], [1.596, 1.596, 6.298], [7.872, 2.648, 16.842], [2.412, 4.269, 6.358], [3.387, 10.005, 17.598], [6.501, 1.227, 10.186], [9.667, 7.594, 5.995], [8.064, 9.692, 5.479], [2.326, 6.152, 9.776], [0.899, 9.18, 9.24], [7.376, 5.182, 8.49], [8.608, 5.941, 9.266], [7.783, 9.911, 11.761], [2.401, 4.668, 10.355], [4.567, 6.598, 21.709], [4.237, 8.347, 23.52], [3.088, 10.098, 23.094], [7.046, 4.848, 23.474], [9.094, 9.039, 16.427], [9.49, 8.351, 23.517], [7.088, 10.101, 21.514], [2.318, 4.923, 15.944], [0.424, 1.348, 21.988], [8.928, 0.038, 18.809], [5.681, 4.847, 21.996], [5.799, 8.327, 19.796], [3.091, 3.097, 23.092], [1.793, 4.853, 23.47], [0.35, 6.716, 17.906], [7.094, 6.592, 21.512], [0.985, 1.3, 16.18], [7.129, 10.012, 19.4], [4.564, 3.098, 21.701], [4.563, 10.1, 21.71], [9.816, 6.601, 21.704], [1.792, 1.348, 23.46], [9.489, 4.853, 23.521], [2.192, 10.237, 19.412], [3.163, 5.104, 19.104], [8.344, 6.598, 23.097], [5.679, 1.35, 21.999], [9.487, 1.344, 23.516], [8.343, 3.099, 23.102], [3.522, 3.222, 17.538], [1.839, 3.102, 21.508], [2.194, 3.248, 19.313], [3.956, 5.225, 17.134], [7.094, 3.098, 21.516], [0.713, 1.402, 19.751], [9.815, 3.102, 21.712], [0.895, 3.224, 17.765], [10.301, 1.385, 17.839], [9.809, 10.098, 21.699], [7.048, 8.348, 23.466], [9.498, 8.158, 14.69], [1.839, 10.095, 21.507], [1.843, 6.597, 21.508], [7.111, 3.295, 19.497], [7.092, 6.43, 19.264], [4.233, 1.352, 23.52], [4.508, 8.394, 18.131], [3.091, 6.597, 23.095], [8.32, 4.886, 19.856], [2.252, 2.826, 15.87], [1.873, 6.68, 19.344], [3.006, 7.071, 17.399], [0.751, 4.885, 19.884], [0.8, 9.983, 17.908], [0.43, 4.852, 21.993], [1.019, 8.301, 15.187], [1.796, 8.35, 23.464], [3.993, 1.578, 15.729], [0.616, 8.381, 19.903], [8.342, 10.097, 23.096], [7.045, 1.352, 23.475], [9.826, 8.545, 18.273], [3.162, 8.378, 19.634], [4.236, 4.844, 23.515], [0.428, 8.352, 21.989], [5.677, 8.349, 21.996], [8.083, 3.706, 15.621], [6.253, 1.348, 19.849], [5.806, 4.762, 19.767], [8.245, 8.147, 19.385], [8.165, 6.003, 17.605], [6.08, 9.901, 17.626], [8.589, 1.252, 16.51], [1.109, 6.483, 16.049], [7.444, 8.202, 14.61], [4.297, 4.058, 12.848], [1.846, 9.951, 16.193], [3.27, 1.444, 19.393], [7.309, 6.044, 15.664], [5.123, 8.276, 13.5], [9.774, 4.919, 18.491], [8.806, 3.062, 18.153], [4.564, 1.432, 17.729], [1.61, 9.082, 13.46], [2.584, 10.375, 14.425], [5.489, 6.426, 13.558], [9.564, 6.308, 15.122], [7.147, 10.221, 15.602], [5.601, 6.654, 17.578]]}, "structure_after_r2SCAN": {"cell_angstrom": [10.5, 10.5, 29.0], "elements": "O Si Si O O Si Si O O Si O O O O O O Si Si O O O O O Si O O O O O Si O O Si Si Si O O O O O Si O Si O O Si O Si O O O O O O Si Si Si O Si O Si O O O O O Si Si Si O O O O O Hf O O O O O Hf O Hf O Hf O O O O Hf O O O O O Hf O Hf Hf O Hf O O Hf Hf O O O O Hf O O Hf O O Hf Hf O Hf Hf O Hf Hf O O O Hf O O O O Hf O Hf O O Hf Hf O O O O O O O Mg O O Mg O Y Mg Mg O Mg Mg O O O Y O", "tags": "10001001011011011111001100001111101001110010110010011001110010110010011122221221212122121122222112222121121211221221121211111121211221122211111111111111111111111", "positions_angstrom": [[0.453, 2.891, 10.947], [0.858, 0.258, 6.866], [0.683, 7.931, 6.518], [0.767, 7.976, 8.149], [5.104, 9.995, 14.504], [5.648, 7.048, 6.773], [1.409, 3.101, 6.931], [5.131, 4.853, 15.262], [6.904, 7.275, 5.721], [3.413, 2.788, 12.563], [10.12, 9.281, 12.728], [8.52, 2.298, 8.394], [6.829, 4.27, 13.299], [4.87, 9.625, 11.352], [2.857, 6.079, 8.238], [2.239, 2.961, 13.655], [9.624, 3.425, 11.692], [3.987, 0.662, 14.31], [8.933, 7.524, 11.276], [2.102, 9.219, 10.407], [10.346, 3.455, 6.673], [1.143, 9.414, 5.984], [2.958, 2.407, 11.012], [9.18, 9.128, 11.406], [4.306, 6.373, 6.117], [8.108, 4.556, 7.172], [7.948, 8.412, 7.805], [8.141, 2.042, 5.921], [3.228, 8.32, 12.687], [7.514, 2.491, 9.7], [4.347, 1.515, 12.962], [9.586, 5.02, 11.468], [5.328, 4.927, 13.613], [8.178, 8.204, 6.185], [6.362, 10.273, 10.87], [1.36, 10.481, 8.389], [1.685, 6.778, 5.99], [6.554, 9.132, 9.766], [7.161, 1.669, 14.107], [6.325, 2.8, 17.311], [8.206, 0.493, 6.474], [6.148, 6.028, 7.921], [7.794, 3.106, 13.923], [6.993, 0.261, 7.569], [9.299, 3.161, 13.255], [3.454, 8.608, 11.14], [1.627, 2.932, 8.518], [8.802, 3.104, 6.997], [10.012, 9.512, 10.048], [5.395, 8.51, 7.502], [6.852, 3.969, 9.423], [8.421, 2.609, 10.998], [0.716, 6.618, 10.146], [9.749, 0.4, 6.988], [2.838, 5.842, 6.644], [1.832, 3.189, 10.144], [9.612, 6.279, 10.479], [3.477, 7.157, 10.382], [6.639, 9.308, 8.238], [1.596, 1.596, 6.298], [7.798, 2.798, 16.663], [2.412, 4.269, 6.358], [3.287, 10.167, 17.402], [6.47, 1.256, 10.152], [9.667, 7.594, 5.995], [8.064, 9.692, 5.479], [2.31, 6.186, 9.77], [0.899, 9.18, 9.24], [7.376, 5.182, 8.49], [8.605, 5.965, 9.238], [7.763, 9.96, 11.704], [2.33, 4.708, 10.358], [4.428, 6.773, 21.478], [4.098, 8.523, 23.288], [2.949, 10.273, 22.863], [6.906, 5.023, 23.242], [9.006, 9.197, 16.21], [9.351, 8.526, 23.286], [6.949, 10.277, 21.283], [2.264, 5.066, 15.747], [0.285, 1.524, 21.756], [8.82, 0.195, 18.592], [5.542, 5.023, 21.764], [5.674, 8.503, 19.567], [2.952, 3.273, 22.86], [1.654, 5.029, 23.239], [0.238, 6.89, 17.689], [6.955, 6.767, 21.281], [0.915, 1.451, 15.963], [7.02, 10.182, 19.184], [4.425, 3.273, 21.47], [4.424, 10.276, 21.478], [9.676, 6.777, 21.473], [1.653, 1.524, 23.229], [9.35, 5.029, 23.289], [2.074, 10.393, 19.202], [3.041, 5.271, 18.892], [8.205, 6.774, 22.866], [5.54, 1.526, 21.767], [9.348, 1.519, 23.284], [8.203, 3.274, 22.871], [3.457, 3.377, 17.355], [1.7, 3.277, 21.276], [2.079, 3.413, 19.104], [3.886, 5.371, 16.946], [6.955, 3.274, 21.284], [0.589, 1.573, 19.528], [9.676, 3.278, 21.48], [0.816, 3.379, 17.528], [10.217, 1.54, 17.618], [9.669, 10.274, 21.468], [6.909, 8.523, 23.234], [9.434, 8.285, 14.508], [1.7, 10.271, 21.275], [1.704, 6.773, 21.276], [6.997, 3.475, 19.282], [6.972, 6.603, 19.034], [4.094, 1.528, 23.288], [4.391, 8.556, 17.915], [2.952, 6.772, 22.864], [8.194, 5.07, 19.638], [2.193, 2.97, 15.693], [1.758, 6.843, 19.125], [2.907, 7.22, 17.179], [0.626, 5.052, 19.653], [0.694, 10.142, 17.687], [0.29, 5.028, 21.761], [0.94, 8.443, 15.023], [1.656, 8.526, 23.233], [3.914, 1.697, 15.576], [0.498, 8.554, 19.677], [8.203, 10.273, 22.865], [6.906, 1.528, 23.243], [9.713, 8.714, 18.073], [3.044, 8.534, 19.42], [4.096, 5.019, 23.283], [0.289, 8.527, 21.758], [5.538, 8.525, 21.764], [8.01, 3.842, 15.438], [6.108, 1.517, 19.612], [5.679, 4.93, 19.508], [8.121, 8.315, 19.163], [8.062, 6.169, 17.386], [5.986, 10.059, 17.416], [8.523, 1.413, 16.309], [1.073, 6.639, 15.874], [7.355, 8.322, 14.408], [4.294, 4.163, 12.636], [1.76, 10.114, 15.99], [3.141, 1.603, 19.198], [7.247, 6.17, 15.435], [5.197, 8.343, 13.461], [9.654, 5.103, 18.274], [8.72, 3.219, 17.971], [4.496, 1.579, 17.576], [1.595, 9.159, 13.304], [2.529, 10.51, 14.22], [5.542, 6.493, 13.404], [9.491, 6.439, 14.92], [7.1, 10.358, 15.445], [5.498, 6.817, 17.342]]}, "run_times": ["melt and quench of 2 cells with the learned potential PET-MAD, 64 runs (161 atoms): 2,203 to 5,291 s each on 4 vCPUs (AMD EPYC, Intel Xeon).", "r²SCAN relaxation, 128 runs (161 atoms): 107 to 1,640 s each on 16 vCPUs (AMD EPYC, Intel Xeon).", "HSE06 single point, 4 runs (161 atoms): 355 to 599 s each on 16 vCPUs (AMD EPYC)."]}